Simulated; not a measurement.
{"material": "amorphous Al₇₉Y₂₁ oxide", "nominal_atomic_percent": {"Al": 31.6, "O": 60.0, "Y": 8.4}, "how_its_cells_were_made": "The learned potential PET-MAD-S 1.6 cooled 6 melts of about 100 atoms (starting temperature 3400 to 4100 K) at 74 to 90 K/ps, with its pressure corrected to DFT's, to 45% of their starting temperature, and then to 300 K in a few ps. VASP, in r²SCAN+rVV10 without spin, then relaxed each glass's atoms and volume at 0 K. Springs kept the hot anions from pairing. So fast a quench leaves more disorder than a real glass has, and the composition may really crystallise or unmix.", "cell": "Number 3 of 6. One cell's values scatter about the glass's.", "atoms_in_the_cell": {"Al": 32, "O": 60, "Y": 8}, "structure": {"method": "A learned potential's quench, last relaxed in r²SCAN+rVV10 by our DFT code.", "cubic_cell_side_angstrom": 10.558, "positions_angstrom": {"Al": [[5.81, 7.56, 3.81], [2.81, 6.11, 8.58], [5.0, 6.68, 6.46], [4.17, 3.54, 7.75], [4.34, 8.63, 9.11], [6.66, 4.77, 7.85], [5.37, 2.99, 10.46], [3.46, 0.95, 9.03], [9.16, 6.1, 9.28], [2.04, 6.77, 5.51], [9.6, 2.99, 7.36], [9.81, 0.23, 2.21], [5.09, 0.74, 2.45], [9.54, 0.86, 9.34], [7.04, 5.62, 0.41], [2.07, 7.81, 0.45], [1.82, 0.84, 1.38], [0.29, 5.48, 7.54], [6.77, 8.75, 1.36], [3.35, 2.89, 2.05], [9.6, 8.78, 0.37], [8.15, 3.48, 5.38], [8.17, 7.35, 6.7], [2.81, 1.32, 5.87], [9.84, 5.75, 4.39], [6.54, 0.43, 10.28], [1.34, 10.02, 9.7], [8.98, 8.24, 3.58], [7.08, 10.02, 7.84], [1.7, 5.59, 2.72], [5.15, 9.94, 5.38], [9.69, 5.82, 1.46]], "O": [[5.58, 3.69, 8.82], [8.9, 7.05, 5.13], [6.75, 2.95, 4.57], [0.61, 8.37, 10.05], [7.94, 9.41, 0.21], [0.09, 10.35, 8.43], [3.61, 3.22, 0.32], [7.26, 8.34, 3.08], [1.64, 6.54, 7.25], [10.14, 0.32, 0.41], [9.7, 6.69, 2.93], [9.2, 6.99, 0.22], [8.32, 9.02, 7.12], [3.49, 10.36, 5.31], [9.47, 6.64, 7.65], [9.2, 4.16, 4.14], [2.77, 4.37, 8.35], [2.99, 9.8, 8.75], [9.28, 9.7, 4.59], [0.83, 0.49, 2.95], [2.33, 6.11, 10.25], [6.84, 2.07, 0.54], [2.85, 2.71, 4.76], [1.97, 9.64, 0.97], [3.67, 6.26, 5.34], [4.98, 1.27, 9.75], [5.83, 10.24, 1.24], [5.54, 8.18, 5.48], [5.79, 5.83, 3.54], [4.19, 7.14, 8.03], [1.08, 5.65, 4.42], [10.54, 5.04, 9.21], [5.87, 9.43, 8.96], [1.57, 2.6, 1.84], [3.82, 8.02, 0.08], [5.75, 4.55, 0.84], [8.33, 4.8, 1.28], [6.28, 0.17, 6.46], [3.52, 1.88, 7.46], [8.03, 3.95, 7.08], [1.45, 8.35, 5.07], [3.2, 4.65, 2.7], [9.12, 2.02, 5.89], [9.7, 9.04, 2.13], [0.1, 4.12, 6.51], [0.6, 4.94, 1.54], [6.34, 7.14, 0.83], [5.11, 4.59, 6.62], [5.06, 2.58, 2.62], [7.82, 0.66, 8.91], [1.99, 1.2, 10.06], [6.71, 6.42, 6.99], [5.8, 0.1, 3.9], [8.73, 1.44, 2.88], [7.53, 5.48, 9.29], [2.11, 7.2, 2.16], [10.05, 2.46, 8.92], [3.37, 0.83, 2.28], [4.47, 8.21, 2.91], [1.09, 0.99, 5.83]], "Y": [[7.32, 3.19, 2.32], [0.6, 2.41, 4.23], [7.73, 0.65, 4.76], [4.69, 4.16, 4.44], [1.48, 3.73, 10.3], [4.37, 6.34, 1.51], [0.09, 9.66, 6.3], [2.53, 9.25, 3.27]]}}, "density": {"method": "The volume that VASP's r²SCAN+rVV10 gave after the learned potential's quench.", "known_error": "It was 4% from the measured density (root mean square) in 45 oxide glasses and dense films.", "g_per_cm3": 3.58}, "thermal_conductivity": {"method": "Calculated by the harmonic theory of Allen and Feldman, in r²SCAN+rVV10 without spin, by our plane-wave PAW DFT code. That relaxed the cell's atoms again at its volume, to 0.003 eV/Å, and found its force constants by perturbation theory, at 500 eV and Γ. They were interpolated to 4×4×4 wavevectors, with the long-ranged forces of the Born charges. A mode's diffusivity sums its couplings to the others by the heat flux, and we gave that sum's delta function a Gaussian's standard deviation of 1.4 meV, which is four spacings of the lower half of the modes. The modes have Bose–Einstein statistics, and the structure is frozen at every temperature. Anharmonicity, the long free paths of sound waves, any electrons' heat and a film's interfaces are left out.", "known_error": "It usually reads low, and it failed its check on films. For about 55 bulk oxide glasses at room temperature, it gave a median 0.8 of the measured value, and 0.65 to 1.1 for eight in ten. About a quarter of those were measured as diffusivities, which we multiplied by our own heat capacities. For 19 oxide and nitride films the median was 0.8 too, but that range was 0.5 to 1.6, and it predicted the changes between one laboratory's films no better than assuming none. In–Zn and In–Ga–Zn oxides read 0.45 to 0.75, and no oxide of Hf or Zr could be checked. Other temperatures are nearly unchecked, and the cold values can be much lower still, as Si₃N₄'s was at 100 K.", "at_300_k_w_per_m_k": 1.22, "along_x_y_and_z_at_300_k_w_per_m_k": [1.23, 1.19, 1.26], "by_temperature_w_per_m_k": {"100 K": 0.516, "150 K": 0.781, "200 K": 0.977, "250 K": 1.12, "300 K": 1.22, "400 K": 1.36, "500 K": 1.44, "600 K": 1.49}}, "dielectric_response": {"method": "Perturbation theory in r²SCAN+rVV10 by our DFT code, on a shifted 2×2×2 mesh, with the ions' part from the harmonic modes at Γ. One soft mode can dominate that part in a cell.", "known_error": "These weren't themselves checked against measurements. In 356 oxide cells both constants were a median 2% above those of a method in VASP, whose static constant erred by about 25% against measured oxides. That one was 1.6 to 1.8 times too high for five of nine films with much La or Zr, and only 0.4 to 0.6 of the four highest measured constants, those of Nb₂O₅, SrTa₂O₆, LaLuO₃ and a bismuth borate.", "electronic_dielectric_constant": 3.01, "static_dielectric_constant": 10.0, "mean_born_charges_e": {"Al": 2.71, "O": -1.93, "Y": 3.62}}, "run_times": ["r²SCAN+rVV10 relaxation, perturbation theory with a field and Allen–Feldman sums in our DFT code (100 atoms): 356 s on 16 vCPUs (AMD EPYC)."]}